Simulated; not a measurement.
{"formula": "Mg2HgS3", "space_group": "Fdd2", "property": "point defect", "of": {"defect": "interstitial H"}, "method": {"name": "DD-RSH-CAM supercell at one k-point, with the atoms held where r²SCAN left them after a search in PBEsol, and corrected for its size", "program": "VASP 6.6.1, with our DFT code for the band gap and the permittivities, and pydefect 0.10.1 for the correction"}, "notes": ["Charges from +1 to −1 were calculated, in a supercell of 72 atoms whose images lie 11.5 Å apart. There, at one mean-value k-point, away from Γ, VASP relaxed eleven defect structures with PBEsol, and then, with r²SCAN, the best at each charge that the defect held. A relaxation stops, often at its first step in the second functional, once it is predicted to gain under 4 meV more in the first or 8 meV in the second, and that gain is counted. One that runs out of steps may have up to 50 meV left. The size correction (after Kumagai and Oba) uses a static permittivity of 9.1 to 9.9 by axis.", "VASP then ran DD-RSH-CAM on four of the defect's structures and on the perfect cell, with the atoms held. Those are the states that were stable in r²SCAN or might become so, and the hybrid hasn't tested any other charge. The valence-band top is the perfect cell's highest level, moved by r²SCAN's step from its k-point to the true top, and the gap of 3.5 eV is DD-RSH-CAM's by our DFT code. These values leave out spin–orbit coupling, which hardly changes the ground state's gap. DD-RSH-CAM's share of exact exchange falls from 100% at short range to 21% at long range, which is the inverse of the crystal's electronic permittivity, and is half way between at 0.4 Å.", "Only its likeliest places were calculated, so a lower one may have been missed. Only the nearest neighbours are listed, so longer bonds may be left out.", "The remaining notes are on the crystal's structure and ground state.", "The gap in r²SCAN is typically 20 to 30% too narrow, by our tests."], "caution": "Some of these results are doubtful; see the notes after them.", "structure": {"cell": {"a": 8.116, "b": 24.353, "c": 11.504}, "sites": [["Mg", "8a", 0, 0, 0], ["Mg", "8a", 0, 0, 0.4986], ["Mg", "16b", 0.0015, 0.1657, 0.4978], ["Hg", "16b", 0.0004, 0.3312, 0.4989], ["S", "16b", 0, 0.2455, 0.3684], ["S", "16b", 0.0102, 0.0811, 0.875], ["S", "16b", 0.0092, 0.4173, 0.8775]], "relaxed_in": "r²SCAN", "starting_structure": "a calculated one from the Alexandria database"}, "values": {"host_band_gap_eV": 3.49, "stable_charges": [1, -1], "transition_levels": [{"charges": "+1/-1", "above_valence_band_eV": 2.89, "below_conduction_band_eV": 0.6}]}, "ground_state": {"method": "r²SCAN", "program": "our DFT code", "energy_above_hull_meV_per_atom": 34, "magnetic_order": "none"}, "notes_on_the_results": {"notes": ["As the Fermi level rises through the gap, the defect's charge goes from +1 to −1. (+1/−1) lies 2.89 eV above the valence-band top and 0.60 eV below the conduction-band bottom. It takes more than one electron at once (negative U), and there the charge 0 lies 0.34 eV higher.", "Counting from the valence-band top, the study from r²SCAN's energies, in HSE06's gap of 2.7 eV, has (+1/0) at 2.29 eV; (0/−1) at 2.36 eV. That puts (+1/0) 0.45 eV and (0/−1) 0.39 eV below HSE06's conduction-band bottom. That study's energy at a charge of 0 isn't plain r²SCAN's, whose self-interaction tends to spread a carrier. The trapped electron's energy is taken from its orbital, as calculated in the same structure without that carrier. Not all of that study's levels are settled.", "At a charge of +1, it has 1 S at 1.33 Å. At a charge of −1, it has 3 Mg at 1.99 to 2.02 Å.", "With self-interaction taken out, the study in r²SCAN traps an electron 0.45 eV from the conduction-band bottom, at a charge of 0. Methods can differ by half an eV or more on such a carrier, even on one structure."], "on_the_method": {"known_error": "This sort of defect wasn't checked systematically, but donors' levels deeper than 0.1 eV were 0.4 eV from measured ones on average, and anion vacancies' 0.2 eV."}}, "run_times": {"this_property": ["Our DFT code, r²SCAN DFPT permittivity and Born charges with their ground state (24 atoms, 32 k-points, further k-points of its own for the field's response): 2.0 min on 16 vCPUs (AMD EPYC).", "Our DFT code, RPA@r²SCAN dielectric matrix at one q-point with its ground state (24 atoms, 2 k-points, 2,371 empty bands, 100 eV screening cutoff): 3.1 min on 16 vCPUs (AMD EPYC).", "Our DFT code, DD-RSH-CAM single point (24 atoms, 25 k-points): 3.0 min on 32 vCPUs (AMD EPYC).", "Our DFT code, r²SCAN single point (24 atoms, 25 k-points): 18 s on 4 vCPUs (AMD EPYC).", "Our DFT code, HSE06 single point (24 atoms, 25 k-points): 1.7 min on 32 vCPUs (AMD EPYC).", "Our DFT code, r²SCAN single point with band energies (24 atoms, 32 k-points, bands at 4 k-points): 32 s on 4 vCPUs (AMD EPYC).", "Our DFT code, r²SCAN DFPT Γ-point phonons, permittivity and Born charges with their ground state (24 atoms, 32 k-points, further k-points of its own for the field's response): 3.4 min on 16 vCPUs (AMD EPYC).", "pydefect, finite-size charge corrections, 20 runs: 2 to 6 s each on 4 vCPUs (AMD EPYC), summing to 59 s.", "Its runs, timed or not, include those on the perfect crystal, and the semilocal search for the defect's structures."]}}